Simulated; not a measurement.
{"formula": "Sc2FeAuC", "space_group": "P4/mmm", "property": "magnetic ground state among collinear orders", "method": {"name": "r²SCAN", "program": "dft", "known_error": "On metals of V to Ni other than oxides and halides in our tests, it told rightly whether a magnet has a net moment or is an antiferromagnet in 82 of 96, made strong magnets' net moments 14% too large on average, and gave moments to 13 of 22 that have no magnetic order. Its competing phases and elements may have used any of our builds. Put on one zero, their energies agreed within 0.13 meV per atom in nine of ten, but about one magnetic run in fifty ended in another state."}, "notes": ["The moments are spins alone, and a site's is that within a sphere whose radius is about 0.4 of its atom's shortest bond.", "The values with spin–orbit coupling rest on a further run, with no atom moved and the spins started along c. All the others leave it out.", "Plain r²SCAN's moments in the antiferromagnetic metals that we tested were about right where the measured ones are large, but 1 to 2 μB too high where those are about 2 μB or less. Plain r²SCAN also gives moments, small or large, to many metals that have no magnetic order."], "caution": "Some of these results are doubtful; see the notes after them.", "values": {"magnetic_order": "antiferromagnetic", "kind_of_order_is_decided_in_this_method": true, "net_moment_μB_per_formula_unit": 0.0, "site_moments_μB": {"Fe": [2.01, -2.01]}, "with_spin_orbit": {"sizes_of_spin_moments_μB": {"Fe": 2.02}}, "without_it_on_the_same_k_points": {"sizes_of_spin_moments_μB": {"Fe": 2.01}}, "list_of_orders": [{"order": "the ground state's order (spins opposed in all of the Fe–Fe pairs at 3.70 Å and none at 4.58 Å)", "energy_meV_per_magnetic_atom": -269}, {"order": "spins opposed in all of the Fe–Fe pairs at 3.70 Å and all at 4.58 Å", "energy_meV_per_magnetic_atom": -238}, {"order": "spins opposed in all of the Fe–Fe pairs at 3.70 Å and half at 4.58 Å", "energy_meV_per_magnetic_atom": -202}, {"order": "spins opposed in none of the Fe–Fe pairs at 3.70 Å and all at 4.58 Å (1.6 μB on Fe)", "energy_meV_per_magnetic_atom": -16.7}, {"order": "parallel spins", "energy_meV_per_magnetic_atom": 0}]}, "structure": {"cell": {"a": 4.583, "c": 3.702}, "sites": [["Sc", "2e", 0, 0.5, 0.5], ["Fe", "1a", 0, 0, 0], ["Au", "1c", 0.5, 0.5, 0], ["C", "1b", 0, 0, 0.5]], "relaxed_in": "r²SCAN", "starting_structure": "a calculated one from the Open Quantum Materials Database"}, "ground_state": {"method": "r²SCAN", "program": "dft", "energy_above_hull_meV_per_atom": 0}, "notes_on_the_results": {"notes": ["By their coarse meshes of k-points, the list's energies can be several meV off.", "Spins are opposed in all of the Fe–Fe pairs at 3.70 Å and in none at 4.58 Å. The spins form alternating (001) layers, 3.7 Å apart.", "This is the lowest state found from 22 collinear starts. The list's distances and energies, per Fe, are from rougher runs with fewer k-points, on one structure close to the final one. With the two compared states relaxed and with the full k-points, this state lies 256 meV per Fe below parallel spins."]}}